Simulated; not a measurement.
{"formula": "La2Rh2Ir3B4", "space_group": "Fmmm", "property": "optical response and colour of a metal", "method": {"name": "r²SCAN", "program": "dft", "known_error": "In our tests on 21 metals, its reflectance near 633 nm missed the measured one by 4 percentage points in the median, but by 19 to 28 in copper, TiN and AuAl₂, and in an earlier test by 38 in VN."}, "notes": ["The spectrum is that of independent particles, without local fields or spin–orbit coupling. The free electrons' damping isn't calculated, but taken as 0.1 eV. The transitions between bands are smeared by 0.1 eV, and their lifetimes, which would smooth peaks and dips, are left out.", "A reflectance is a flat surface's at normal incidence, and the colour is that of its mirror reflection in daylight. They and ε are means over polarisations. The film is free-standing and has that mean ε, and the sunlight is AM1.5G. The sphere is far smaller than the wavelength, and a value for a range is a mean over photon energy.", "r²SCAN misplaces the f levels of La, so the transitions from or to them are unreliable.", "The lowest plasmon is taken as the first energy at which ε₁ rises through zero with an ε₂ under 2, or under 5 if that zero is sharp. The strongest peak of energy loss can lie far higher. Over 8 eV ε₁ often grazes zero, so the plasmon can be many eV wide, and another zero could have counted. Its energy hasn't been tested against measurement."], "structure": {"cell": {"a": 5.557, "b": 10.037, "c": 11.339}, "sites": [["La", "8i", 0, 0, 0.3569], ["Rh", "8f", 0.25, 0.25, 0.25], ["Ir", "4a", 0, 0, 0], ["Ir", "8e", 0.25, 0.25, 0], ["B", "16m", 0, 0.1627, 0.1287]], "relaxed_in": "r²SCAN", "starting_structure": "a calculated one from the Open Quantum Materials Database"}, "values": {"unscreened_plasma_energy_of_free_electrons_eV": 2.75, "least_unscreened_plasma_energy_over_polarisations_eV": 1.76, "polarisation_of_plasmon_and_onset": "along b", "lowest_plasmon_eV": 13.34, "interband_onset_eV": null, "reflectance_percent": {"450 nm": 47, "550 nm": 49, "633 nm": 54, "650 nm": 54}, "permittivity_at_633_nm": {"ε1": 6.0, "ε2": 24}, "interband_ε2": {"0.5 eV": 15, "0.75 eV": 13, "1 eV": 14, "1.25 eV": 30, "1.5 eV": 25, "2 eV": 23, "3 eV": 14, "5 eV": 9.9}, "colour_CIELAB": {"L*": 76, "a*": 2, "b*": 4, "C*": 4}, "sunlight_absorbed_by_an_opaque_piece_percent": 49, "daylight_through_a_10_nm_film_percent": 23, "width_of_hyperbolic_range_eV": 0.04, "absorption_of_a_small_sphere_in_water_um2_per_um3": {"400 to 700 nm": 13, "700 to 1350 nm": 3.5}, "mean_interband_ε2_from_800_to_2500_nm": 20}, "ground_state": {"method": "r²SCAN", "program": "dft", "energy_above_hull_meV_per_atom": 37, "magnetic_order": "none"}, "notes_on_the_results": {"notes": ["The free electrons' plasma energy is 2.75 eV (2.2 along a, 3.8 along b and 1.8 along c). The plasmon is given for light polarised along b, where the crystal conducts best. That polarisation's ε₁ first rises through zero at 0.81 eV, but with an ε₂ of 17 that is too damped to count as a plasmon. The lowest zero that is sharp, or has little loss, is the plasmon at 13.34 eV.", "Up to 8 eV, the mean ε₂ of the transitions between bands has a local peak of 31 at 1.3 eV. For light polarised along b, the ε₂ of the transitions between bands is already over 1 at 0.3 eV, the lowest energy that is looked at, so no onset is given. A clear window, in which it stays under 1 just above the plasmon, is looked for only where the plasmon lies under 5 eV.", "The absorption of a small sphere of it in water has no strong, clear peak between 0.5 and 5 eV, but rises to 40 μm² per μm³ by 5 eV. The sphere's plasmon needs ε₁ near −3.5 and a small ε₂.", "From 6.34 eV to 8 eV, the highest that is looked at, ε₁ is negative for one polarisation and positive for another, and that is the widest of several such stretches. But to count as hyperbolic it has to be larger in size than ε₂ in both, and no such range is 0.05 eV wide. Within that stretch it comes nearest at 7.41 eV, where ε is −0.29 + 6.4i along a, 1.1 + 7.3i along b and −1.0 + 6.3i along c.", "The remaining notes are on the crystal's structure and ground state.", "The crystal lies 37 meV per atom above another structure of this formula, one from OQMD in space group Fmmm too but with its atoms arranged differently."]}, "run_times": {"this_property": ["r²SCAN single point with independent-particle optics (11 atoms, 8×8×8 k-mesh, 159 bands, k·p interpolation between the k-points): 5.3 min on 4 vCPUs (Intel Xeon)."]}}